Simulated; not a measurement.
{"formula": "Ir2GaAl", "space_group": "P4/mmm", "property": "optical response and colour of a metal", "method": {"name": "r²SCAN", "program": "dft", "known_error": "In our tests on 21 metals, its reflectance near 633 nm missed the measured one by 4 percentage points in the median, but by 19 to 28 in copper, TiN and AuAl₂, and in an earlier test by 38 in VN."}, "notes": ["The spectrum is that of independent particles, without local fields or spin–orbit coupling. The free electrons' damping isn't calculated, but taken as 0.1 eV. The transitions between bands are smeared by 0.1 eV, and their lifetimes, which would smooth peaks and dips, are left out.", "A reflectance is a flat surface's at normal incidence, and the colour is that of its mirror reflection in daylight. They and ε are means over polarisations. The film is free-standing and has that mean ε, and the sunlight is AM1.5G. The sphere is far smaller than the wavelength, and a value for a range is a mean over photon energy.", "The lowest plasmon is taken as the first energy at which ε₁ rises through zero with an ε₂ under 2, or under 5 if that zero is sharp. The strongest peak of energy loss can lie far higher. Over 8 eV ε₁ often grazes zero, so the plasmon can be many eV wide, and another zero could have counted. Its energy hasn't been tested against measurement."], "structure": {"cell": {"a": 3.009, "c": 6.017}, "sites": [["Ir", "2g", 0, 0, 0.2522], ["Ga", "1c", 0.5, 0.5, 0], ["Al", "1d", 0.5, 0.5, 0.5]], "relaxed_in": "r²SCAN", "starting_structure": "a calculated one from the Alexandria database"}, "values": {"unscreened_plasma_energy_of_free_electrons_eV": 4.61, "least_unscreened_plasma_energy_over_polarisations_eV": 4.33, "polarisation_of_plasmon_and_onset": "none, as they are those of the mean ε", "lowest_plasmon_eV": 20.1, "interband_onset_eV": null, "reflectance_percent": {"450 nm": 41, "550 nm": 43, "633 nm": 47, "650 nm": 47}, "permittivity_at_633_nm": {"ε1": 2.9, "ε2": 16}, "interband_ε2": {"0.5 eV": 13, "0.75 eV": 29, "1 eV": 27, "1.25 eV": 21, "1.5 eV": 20, "2 eV": 15, "3 eV": 14, "5 eV": 7.6}, "colour_CIELAB": {"L*": 72, "a*": 2, "b*": 3, "C*": 4}, "sunlight_absorbed_by_an_opaque_piece_percent": 49, "daylight_through_a_10_nm_film_percent": 31, "width_of_hyperbolic_range_eV": 0.0, "absorption_of_a_small_sphere_in_water_um2_per_um3": {"400 to 700 nm": 14, "700 to 1350 nm": 6.3}, "mean_interband_ε2_from_800_to_2500_nm": 24}, "ground_state": {"method": "r²SCAN", "program": "dft", "energy_above_hull_meV_per_atom": 11, "magnetic_order": "none"}, "notes_on_the_results": {"notes": ["The free electrons' plasma energy is 4.61 eV (4.7 across c and 4.3 along c). The mean ε₁ first rises through zero at 1.26 eV, but with an ε₂ of 22 that is too damped to count as a plasmon. The lowest zero that is sharp, or has little loss, is the plasmon at 20.10 eV.", "Up to 8 eV, the mean ε₂ of the transitions between bands has local peaks of 29 at 0.8 eV, 14 at 4.0 eV and 12 at 7.4 eV. It is already over 1 at 0.3 eV, the lowest energy that is looked at, so no onset is given. A clear window, in which it stays under 1 just above the plasmon, is looked for only where the plasmon lies under 5 eV.", "The absorption of a small sphere of it in water has no strong, clear peak between 0.5 and 5 eV, but rises to 56 μm² per μm³ by 5 eV. The sphere's plasmon needs ε₁ near −3.5 and a small ε₂.", "From 0.64 eV to 0.74 eV, ε₁ is negative for one polarisation and positive for another, and that is the widest of several such stretches. But to count as hyperbolic it has to be larger in size than ε₂ in both, and no such range is 0.05 eV wide. Within that stretch it comes nearest at 0.68 eV, where ε is −10 + 30i across c and 1.4 + 38i along c."]}, "run_times": {"this_property": ["r²SCAN single point with independent-particle optics (4 atoms, 980 k-points, 245-point k-mesh for the optics, 54 bands, k·p interpolation between the k-points): 64 s on 4 vCPUs (AMD EPYC)."]}}